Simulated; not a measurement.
{"formula": "Ag2OsCl6", "space_group": "R-3", "property": "a calculation that gave no result", "of": {"calculation": "magnetocrystalline anisotropy", "settings": {"functional": "r2SCAN", "self-consistent": false}}, "method": {"name": "magnetocrystalline anisotropy, for the crystal as relaxed in r²SCAN+rVV10", "program": "dft"}, "notes": ["The remaining notes are on the crystal's structure and ground state.", "Without a U, the gap in r²SCAN+rVV10 of a compound with moments on an open d shell can be several times too narrow.", "The magnetic orders were compared without spin–orbit coupling, which is strong on Os, and can change which is lowest.", "r²SCAN+rVV10 can choose the wrong magnetic order, or give one to a crystal that really has none."], "caution": "The crystal's structure or ground state is in some doubt; see the notes after the results.", "structure": {"cell": {"a": 6.474, "c": 16.421}, "sites": [["Ag", "6c", 0, 0, 0.2499], ["Os", "3a", 0, 0, 0], ["Cl", "18f", 0.0521, 0.3177, 0.0815]], "relaxed_in": "r²SCAN+rVV10", "starting_structure": "a calculated one, made by putting other elements into a structure from the Materials Project or the Crystallography Open Database and relaxing it with the learned potential PET-OMat"}, "ground_state": {"method": "r²SCAN+rVV10", "program": "dft", "energy_above_hull_meV_per_atom": 0, "magnetic_order": "antiferromagnetic"}, "notes_on_the_results": {"notes": ["The anisotropy is not settled, since second variation couldn't be solved, and self-consistent runs alone aren't made for an order of so low a symmetry. The finest k-mesh has 48 points, with a smearing of 0.05 eV.", "The remaining notes are on the crystal's structure and ground state.", "The crystal's relaxation moved far from the starting structure.", "In its magnetic order, a distortion strains the crystal by up to 1.5% and shifts atoms by up to 0.10 Å, which is averaged out in the structure that is given."]}, "run_times": {"this_calculation": ["r²SCAN single point with force-theorem magnetic anisotropy, stopped by an error (18 atoms, 48 k-points, spin-polarised): 2.3 min on 16 vCPUs (Intel Xeon).", "r²SCAN single point (18 atoms, 48 k-points, spin-polarised): 53 s on 16 vCPUs (Intel Xeon).", "pymatgen, Ewald sums of magnetic dipoles: 2 s on 4 vCPUs (AMD EPYC).", "Together these used 52 vCPU-minutes."]}}